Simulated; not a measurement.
{"formula": "ScNi6In6", "space_group": "Immm", "property": "electric field gradients and quadrupole couplings", "method": {"name": "r²SCAN", "program": "our DFT code", "known_error": "In our tests on 74 crystals, none a known magnet or with a U, 83 quadrupole couplings lay typically 10% from the measured ones, but small ones can be far off, and in four salts with nearly degenerate d orbitals Fe's Mössbauer splittings were mostly 1.6 to 3 times too large."}, "notes": ["The gradients are for atoms at rest. Vzz is the tensor's principal value of largest size. A coupling is the size of eQVzz/h, for the isotope's tabulated quadrupole moment Q (Stone, IAEA, INDC(NDS)-0833, 2021). A site's number counts its element's sites in the structure's order.", "Spin–orbit coupling is left out, which can move the gradients at and beside In. In our tests it moved some heavy elements' by next to nothing, and Bi's in Bi₂Se₃ by over half.", "The gradients are those of the magnetic state, whose order, uneven filling of the orbitals or slight distortion can give a site a gradient or an asymmetry that the structure's symmetry forbids. Where it makes a site's atoms differ, the largest is given. An NQR line leaves out the hyperfine field of that order, which would split it."], "caution": "Some of these results are doubtful; see the notes after them.", "values": {"sites": {"Sc": {"Vzz_1e21_V_per_m2": -1.23, "asymmetry": 0.06, "isotope": "45Sc", "quadrupole_coupling_size_MHz": 6.54, "highest_NQR_line_MHz": 1.4}, "Ni1": {"Vzz_1e21_V_per_m2": -1.8, "asymmetry": 0.33, "isotope": "61Ni", "quadrupole_coupling_size_MHz": 7.04, "highest_NQR_line_MHz": 3.58}, "Ni2": {"Vzz_1e21_V_per_m2": -1.34, "asymmetry": 0.24, "isotope": "61Ni", "quadrupole_coupling_size_MHz": 5.24, "highest_NQR_line_MHz": 2.65}, "In1": {"Vzz_1e21_V_per_m2": 5.86, "asymmetry": 0.29, "Vzz_axis": "along b (towards a neighbouring Sc)", "isotope": "115In", "quadrupole_coupling_size_MHz": 109, "highest_NQR_line_MHz": 18.1}, "In2": {"Vzz_1e21_V_per_m2": -14.7, "asymmetry": 0.72, "Vzz_axis": "along b", "isotope": "115In", "quadrupole_coupling_size_MHz": 275, "highest_NQR_line_MHz": 43.8}, "In3": {"Vzz_1e21_V_per_m2": -14.4, "asymmetry": 0.79, "Vzz_axis": "along b", "isotope": "115In", "quadrupole_coupling_size_MHz": 270, "highest_NQR_line_MHz": 42.6}}}, "structure": {"cell": {"a": 5.226, "b": 8.799, "c": 9.047}, "sites": [["Sc", "2a", 0, 0, 0], ["Ni", "4h", 0, 0.2593, 0.5], ["Ni", "8k", 0.25, 0.25, 0.25], ["In", "4g", 0, 0.3261, 0], ["In", "4i", 0, 0, 0.3381], ["In", "4j", 0.5, 0, 0.1733]], "relaxed_in": "r²SCAN", "starting_structure": "a guess, made by putting other elements into a known structure and scaling its cell"}, "ground_state": {"method": "r²SCAN", "program": "our DFT code", "energy_above_hull_meV_per_atom": 63, "magnetic_order": "ferromagnetic", "kind_of_order_is_decided_in_this_method": false}, "notes_on_the_results": {"notes": ["By Löwdin's projections, In1's p orbital along the axis of Vzz holds 0.74 electrons, and the two across it 0.79 each on average; In2's p orbital along the axis of Vzz holds 0.94 electrons, and the two across it 0.70 each on average; In3's p orbital along the axis of Vzz holds 0.96 electrons, and the two across it 0.76 each on average. These counts move charge from anions to cations, so they compare only between sites with like neighbours, and to about 0.03 electron. In our tests such counts followed large changes of a gradient, but not always those of about 10%.", "The gradient at Ni1 and Ni2 is less sure than the known error says. In our repeats of gradients over 0.3 × 10²¹ V/m² that passed our other checks, our DFT code's and VASP's sizes differed by over a quarter at 17 of 48 sites of Ni and 12 of 44 of Ir, against 4% of all others.", "At Sc, Ni1 and Ni2, a coarser mesh of k-points may change the gradient by up to a quarter, or by 0.04 × 10²¹ V/m² where it is small.", "The remaining notes are on the crystal's structure and ground state.", "The magnetic order is undecided, since the lowest states are too close to rank with confidence. DFT often gives a metal weak moments that the real one lacks, so this one's may not be real."]}, "run_times": {"this_property": ["Our DFT code, r²SCAN single point with electric field gradients, 2 runs (13 atoms, spin-polarised): 52 s (500 k-points) and 95 s (1,008 k-points) on 16 vCPUs (AMD EPYC).", "Our DFT code, r²SCAN single point (13 atoms, 500 k-points, spin-polarised): 59 s on 16 vCPUs (AMD EPYC).", "Together these used 55 vCPU-minutes."]}}